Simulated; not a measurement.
{"formula": "Bi3ScO6", "space_group": "R-3", "property": "quasiparticle band gap", "method": {"name": "G₀W₀ from r²SCAN, without phonons or spin–orbit coupling, but for the values that name the coupling", "program": "dft", "known_error": "In our tests on nine simple compounds of Tl, Pb or Bi, G₀W₀ from r²SCAN was 0.3 eV too wide on average with spin–orbit coupling."}, "notes": ["For the gap with spin–orbit coupling, each band edge is moved as the coupling moves it in r²SCAN.", "Excitons absorb light below this gap: by some tens of meV in a covalent semiconductor, by up to several tenths of an eV in an oxide, and by 1 to 4 eV where molecular ions or separate groups, such as NO₂⁻ or VO₄³⁻, hold them.", "The DFT code gives the quasiparticle levels, and our own scripts extrapolate them in plane waves and k-points and interpolate them onto a denser mesh of k-points.", "Coordinates of k are in the reciprocal axes of the conventional cell."], "structure": {"cell": {"a": 10.219, "c": 10.647}, "sites": [["Bi", "18f", 0.0488, 0.2577, 0.2023], ["Sc", "3a", 0, 0, 0], ["Sc", "3b", 0, 0, 0.5], ["O", "18f", 0.0213, 0.1723, 0.8767], ["O", "18f", 0.0533, 0.1965, 0.3928]], "relaxed_in": "r²SCAN", "starting_structure": "a calculated one from the Alexandria database"}, "values": {"band_gap_eV": 3.71, "gap_type": "indirect", "valence_top_at": "zone-boundary point k = (0.5, 0.5, 0)", "conduction_bottom_at": "zone-boundary point k = (0, 1, 0.5)", "least_direct_gap_eV": 3.88, "least_direct_gap_at": "zone-boundary point k = (0, 1, 0.5)", "numerical_error_eV": 0.09, "quasiparticle_weight_at_valence_top": 0.76, "quasiparticle_weight_at_conduction_bottom": 0.81, "gap_between_the_same_states_in_r²SCAN_eV": 2.8, "gap_between_the_same_states_with_bare_exchange_eV": 9.7, "band_gap_with_spin_orbit_eV": 3.48, "least_direct_gap_with_spin_orbit_eV": 3.61}, "ground_state": {"method": "r²SCAN", "program": "dft", "energy_above_hull_meV_per_atom": 59, "band_gap_eV": 2.8, "band_gap_with_spin_orbit_eV": 2.56, "magnetic_order": "none"}, "notes_on_the_results": {"notes": ["On 16 k-points, with the screening and the empty bands cut off at 100 eV, G₀W₀'s gap is an unconverged 3.25 eV. Extrapolating the mesh, from 8 and 16 points, changes that by −0.01 eV. Extrapolating the basis, by runs with harder PAW files and cutoffs of up to 260 eV on a coarser mesh, and by a remainder that is fitted to higher cutoffs in small cells, changes it by +0.47 eV. The numerical error is about ±0.09 eV, mostly from the basis."]}, "run_times": {"this_property": ["G₀W₀@r²SCAN quasiparticle energies with their ground state, 3 runs (20 atoms): from 16 s (4 k-points, 821 bands, 100 eV screening cutoff) to 37 s (4 k-points, 900 bands, 105 eV screening cutoff) on 4 vCPUs (Intel Xeon), summing to 87 s.", "G₀W₀@r²SCAN quasiparticle energies with their ground state, 2 runs (20 atoms): 21 s (4 k-points, 1,661 bands, 165 eV screening cutoff) and 23 s (16 k-points, 821 bands, 100 eV screening cutoff) on 16 vCPUs.", "G₀W₀@r²SCAN quasiparticle energies with their ground state (20 atoms, 4 k-points, 3,172 bands, 260 eV screening cutoff): 29 s on 60 vCPUs (Intel Xeon).", "r²SCAN single point with band energies (20 atoms, 54 k-points, bands at 2 k-points): 9 s on 4 vCPUs (Intel Xeon 6975P-C).", "r²SCAN+SOC single point with band energies (20 atoms, 54 k-points, with a search for the band edges over many further k-points): 3 s on one H100 GPU.", "Together these used 47 vCPU-minutes and 3 s of an H100."]}}